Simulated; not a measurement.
{"material": "amorphous Zr₅₉Hf₂₃La₁₂Ti₆ oxide", "family": "amorphous high-κ oxides", "design": {"base": "Zr", "second": "La", "second_percent": 12, "third": "Hf", "third_percent": 23, "fourth": "Ti", "fourth_percent": 6, "nitrogen": 0}, "nominal_atomic_percent": {"Hf": 7.82, "La": 4.08, "O": 65.99, "Ti": 2.04, "Zr": 20.07}, "method": "One cell of this glass, which learned potentials quenched from the melt and DFT then relaxed. One cell's values scatter about the glass's. Springs kept the hot anions from pairing. So fast a quench leaves more disorder than a real glass has, and the composition may really crystallise or unmix. VASP then calculated the cells in r²SCAN+rVV10 at one k-point, without spin. A cell counts as relaxed if no force is over 0.15 eV/Å. A learned potential proposes how the ions follow a strain or a field, and directions in which it slides are pinned. That can leave one cell's modulus a fifth too high. The moduli are Voigt's averages, an upper bound. Neighbours are counted within 1.32 times the cation's usual distance to its three nearest anions, and their means are over the cations. The mean bond length averages each kind of bond's median. The formation energy is from the elements' crystals and molecules, whose runs had their own cutoff and k-meshes, with no correction. The electrons' responses are plain r²SCAN's. The spectrum is of independent electrons on a finer mesh, with the empty bands raised by HSE06's shift. Tauc's line is fitted where α is 30,000 to 200,000 per cm, and no gap is given where it ends well below the cells' lowest transitions. The index is at 633 nm, from ε∞ in a finite field, with that spectrum's dispersion.", "check_against_measurements": {"summary": "Against measurements on dense films and bulk glasses of oxides and oxynitrides, this method's mean error, and its root-mean-square error in a change, were: density 1% low and 5% (45 cases); Young's modulus 18% low and 21% (29 cases); index 1% high and 3% (34 cases); dielectric constant κ 3% low and 37% (76 cases); Tauc gap 13% low and 23% (31 cases, and 1 with no value). Over amorphous materials of all sorts, they were 1% high and 2% for 50 bond lengths, and 1% high and 13% for 53 coordination numbers. No formation energy or thermal conductivity was compared.", "properties": {"density": {"bar": "met", "least_change_taken_as_resolved": "12%"}, "Young's modulus": {"bar": "missed, with an error in a change of 21% (23% among films), against a bar of 11% and 64% for predicting no change", "least_change_taken_as_resolved": "26%"}, "refractive index": {"bar": "missed, with an error in a change of 4.1% among films, against a bar of 3.5% and 19% for predicting no change", "least_change_taken_as_resolved": "7%"}, "dielectric constant κ": {"bar": "missed, with an error in a change of 37% (45% among films), against a bar of 15% and 90% for predicting no change", "least_change_taken_as_resolved": "57%"}, "Tauc gap": {"bar": "missed, with an error in a change of 23%, against a bar of 9% and 39% for predicting no change", "least_change_taken_as_resolved": "26%"}, "mean bond length": {"bar": "missed, with an error in a change of 2.7% among films, against a bar of 2% and 22% for predicting no change", "least_change_taken_as_resolved": "4%"}, "mean coordination number": {"bar": "missed, with an error in a change of 13% (15% among films), against a bar of 10% and 69% for predicting no change", "least_change_taken_as_resolved": "17%"}}}, "known_limit": "In the comparison with measurements, five of nine films with much La or Zr had a calculated κ of 1.6 to 1.8 times the measured one, though two of LaLuO₃ had a third too little. So a rise in κ that comes from adding either may not be real.", "atoms_in_the_cell": {"Hf": 8, "La": 4, "O": 66, "Ti": 2, "Zr": 20}, "density_g_per_cm3": 6.471, "youngs_modulus_gpa": 134.008, "mean_coordination": 6.676, "mean_bond_length_angstrom": 2.17, "formation_energy_ev_per_atom": -3.687, "static_dielectric_constant": 20.867, "refractive_index": 2.16, "tauc_gap_ev": 4.629, "bulk_modulus_gpa": 125.604, "shear_modulus_gpa": 50.677, "electronic_dielectric_constant": 4.512, "hse06_gap_between_levels_at_gamma_ev": 4.55, "failures": [], "structure_from_the_learned_potential": {"cubic_cell_side_angstrom": 10.88, "positions_angstrom": {"Hf": [[3.786, 2.967, 7.082], [6.341, 6.504, 4.04], [5.457, 3.092, 2.345], [2.999, 6.068, 1.838], [6.752, 0.826, 0.32], [10.46, 5.772, 1.447], [7.18, 9.35, 9.146], [2.59, 9.251, 7.343]], "La": [[8.667, 8.95, 1.623], [0.08, 0.16, 4.386], [7.099, 1.687, 7.723], [10.645, 7.07, 4.847]], "O": [[9.94, 9.083, 6.062], [8.779, 10.033, 4.009], [5.757, 5.808, 9.213], [3.504, 7.39, 8.091], [1.337, 6.132, 8.921], [10.549, 5.014, 10.369], [6.751, 4.584, 3.409], [1.741, 9.544, 3.518], [6.479, 8.106, 10.652], [3.657, 9.89, 5.817], [6.626, 8.249, 7.466], [9.253, 4.158, 5.351], [3.138, 9.764, 9.29], [6.558, 10.63, 5.206], [5.966, 2.033, 4.034], [4.513, 6.975, 2.962], [10.451, 7.677, 2.516], [7.326, 2.175, 1.932], [2.903, 1.856, 5.507], [9.08, 8.423, 8.998], [8.846, 4.35, 1.14], [3.744, 4.25, 2.438], [1.182, 6.915, 0.675], [5.193, 1.672, 6.447], [6.033, 0.164, 9.243], [3.128, 4.355, 8.65], [10.053, 6.245, 7.217], [10.187, 4.989, 3.272], [9.114, 1.909, 3.842], [2.959, 1.515, 8.395], [1.064, 9.289, 0.156], [8.347, 5.61, 9.151], [6.752, 5.435, 6.342], [0.508, 2.928, 9.361], [8.209, 10.356, 10.637], [8.251, 10.412, 7.573], [5.043, 7.395, 5.372], [2.978, 3.004, 10.829], [1.383, 4.525, 1.446], [5.998, 4.733, 0.761], [6.839, 7.523, 2.324], [1.933, 7.111, 3.209], [1.113, 10.574, 6.972], [0.831, 8.428, 8.558], [1.561, 3.57, 6.916], [5.18, 2.218, 0.343], [7.715, 2.191, 10.059], [5.372, 3.125, 8.483], [2.034, 0.86, 0.723], [3.348, 8.188, 1.035], [10.256, 1.835, 0.641], [4.86, 10.515, 0.532], [4.012, 5.034, 6.436], [3.875, 1.714, 2.799], [10.83, 0.396, 9.246], [10.686, 10.325, 1.938], [1.181, 5.343, 5.303], [7.975, 7.402, 4.829], [2.044, 7.72, 5.991], [4.521, 9.697, 3.386], [10.706, 1.786, 6.135], [0.957, 2.43, 3.497], [9.09, 6.939, 0.364], [3.373, 5.799, 10.736], [6.849, 10.429, 2.044], [8.946, 3.236, 8.074]], "Ti": [[1.13, 8.652, 1.955], [0.303, 0.307, 0.328]], "Zr": [[4.745, 4.117, 10.075], [3.653, 0.771, 10.276], [3.364, 8.27, 4.348], [2.415, 7.859, 10.048], [5.378, 6.571, 7.319], [9.427, 3.175, 10.209], [10.173, 6.732, 9.2], [4.399, 0.766, 4.797], [2.304, 2.652, 2.017], [7.84, 9.196, 5.802], [1.666, 4.449, 10.126], [7.155, 6.15, 10.756], [10.274, 9.761, 7.978], [0.337, 3.506, 5.126], [5.21, 8.862, 1.721], [8.583, 3.704, 3.093], [2.223, 5.718, 7.048], [0.981, 1.706, 7.807], [7.485, 0.708, 3.599], [8.534, 4.917, 7.092]]}}, "structure_relaxed_by_dft": {"cubic_cell_side_angstrom": 10.837, "positions_angstrom": {"Hf": [[3.774, 2.963, 7.016], [6.315, 6.438, 4.071], [5.408, 3.069, 2.317], [3.001, 6.034, 1.851], [6.753, 0.821, 0.307], [10.433, 5.767, 1.474], [7.147, 9.279, 9.134], [2.569, 9.219, 7.327]], "La": [[8.644, 8.903, 1.63], [0.091, 0.162, 4.386], [7.044, 1.63, 7.648], [10.604, 7.08, 4.834]], "O": [[9.903, 9.041, 6.067], [8.75, 9.971, 4.002], [5.806, 5.794, 9.214], [3.502, 7.37, 8.083], [1.33, 6.103, 8.881], [10.557, 5.012, 10.402], [6.682, 4.531, 3.417], [1.76, 9.525, 3.501], [6.481, 8.077, 10.662], [3.664, 9.835, 5.818], [6.608, 8.191, 7.46], [9.124, 4.176, 5.301], [3.13, 9.728, 9.266], [6.555, 10.607, 5.223], [5.931, 1.997, 3.983], [4.521, 6.924, 2.977], [10.417, 7.641, 2.523], [7.318, 2.166, 1.91], [2.836, 1.744, 5.526], [9.02, 8.349, 8.928], [8.676, 4.513, 1.129], [3.709, 4.212, 2.477], [1.19, 6.913, 0.692], [5.181, 1.712, 6.346], [6.007, 0.138, 9.221], [3.131, 4.355, 8.593], [9.981, 6.201, 7.198], [10.196, 4.862, 3.251], [9.077, 1.906, 3.843], [2.971, 1.523, 8.369], [1.073, 9.281, 0.182], [8.38, 5.391, 9.208], [6.678, 5.427, 6.264], [0.466, 3.004, 9.206], [8.24, 10.326, 10.575], [8.217, 10.361, 7.563], [5.05, 7.394, 5.38], [2.973, 2.99, 10.79], [1.4, 4.535, 1.458], [5.92, 4.688, 0.801], [6.859, 7.374, 2.287], [1.943, 7.088, 3.214], [1.089, 10.531, 6.936], [0.824, 8.405, 8.562], [1.592, 3.554, 6.827], [5.168, 2.192, 0.314], [7.696, 2.193, 10.008], [5.378, 3.142, 8.404], [1.997, 0.871, 0.717], [3.342, 8.155, 1.058], [10.26, 1.985, 0.603], [4.844, 10.454, 0.544], [3.985, 5.027, 6.368], [3.831, 1.678, 2.774], [10.823, 0.433, 9.216], [10.623, 10.331, 1.941], [1.132, 5.334, 5.279], [7.967, 7.351, 4.815], [2.034, 7.691, 5.989], [4.537, 9.645, 3.379], [10.632, 1.808, 6.102], [0.949, 2.396, 3.499], [9.111, 6.964, 0.32], [3.365, 5.787, 10.696], [6.836, 10.376, 2.024], [8.876, 3.174, 7.939]], "Ti": [[1.147, 8.648, 1.937], [0.235, 0.393, 0.339]], "Zr": [[4.738, 4.102, 10.009], [3.632, 0.759, 10.247], [3.372, 8.229, 4.344], [2.415, 7.823, 10.022], [5.331, 6.545, 7.328], [9.337, 3.291, 10.013], [10.147, 6.697, 9.178], [4.363, 0.732, 4.745], [2.259, 2.636, 2.007], [7.811, 9.142, 5.797], [1.672, 4.421, 10.092], [7.181, 6.065, 0.001], [10.222, 9.739, 7.984], [0.263, 3.517, 5.057], [5.219, 8.799, 1.692], [8.508, 3.683, 3.049], [2.197, 5.677, 7.01], [1.004, 1.71, 7.726], [7.463, 0.693, 3.588], [8.446, 4.908, 7.045]]}}, "run_times": ["melt and quench on the learned potential PET-MAD-S 1.6 (with VASP's single points, to correct its pressure), 6 runs (97 to 100 atoms): 7,503 to 8,374 s each on 4 vCPUs (AMD EPYC).", "r²SCAN+rVV10 relaxation in VASP, 6 runs (97 to 100 atoms): 539 to 2,228 s each on 16 vCPUs (AMD EPYC).", "r²SCAN response to a field in VASP, 4 runs (100 atoms): 1,664 to 3,514 s each on 16 vCPUs (AMD EPYC, Intel Xeon).", "r²SCAN+rVV10 force constants in VASP, 4 runs (100 atoms): 851 to 1,089 s each on 16 vCPUs (AMD EPYC).", "r²SCAN+rVV10 elastic constants in VASP, with no result: 1,502 s on 16 vCPUs (AMD EPYC).", "HSE06 levels in VASP, 4 runs (100 atoms): 277 to 486 s each on 16 vCPUs (AMD EPYC, Intel Xeon).", "r²SCAN optical spectrum in VASP, 4 runs (100 atoms): 854 to 1,367 s each on 16 vCPUs (AMD EPYC).", "r²SCAN+rVV10 elastic constants in VASP, 5 runs (97 to 100 atoms): 1,263 to 2,265 s each on 16 vCPUs (AMD EPYC)."]}